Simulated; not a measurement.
{"formula": "LiEu4B3N6", "space_group": "Im-3m", "property": "Mössbauer parameters", "of": {"nucleus": "151Eu"}, "method": {"name": "r²SCAN", "program": "dft", "known_error": "In our tests its isomer shifts missed 26 measured ones by 1.3 mm/s on average, of a range of 14."}, "notes": ["The parameters are for atoms at rest. Velocities are for the γ ray of 21.54 keV. The coupling is eQVzz, for the ground level's tabulated quadrupole moment Q of +903 mb (Stone, IAEA, INDC(NDS)-0833, 2021).", "The isomer shift is against EuF₃, from the density at the nucleus by a straight line that is fitted to the measured shifts of 26 sites. It spreads the shifts of Eu(II) about half as widely again as they are measured. For Eu(III) it has held only in oxides and a fluoride. Beside Cl and Br, r²SCAN left that ion partly divalent, and its shift 4 mm/s too low. We haven't compared this nucleus's calculated couplings with measured ones.", "Spin–orbit coupling is left out, which can move the gradients at and beside Eu. In our tests it moved some heavy elements' by next to nothing, and Bi's in Bi₂Se₃ by over half.", "The gradients are those of the magnetic state, whose order, uneven filling of the orbitals or slight distortion can give a site a gradient or an asymmetry that the structure's symmetry forbids.", "In a metal, Eu that is really trivalent or of intermediate valence can come out too nearly divalent, with a shift that is several mm/s too low.", "The remaining notes are on the crystal's structure and ground state.", "r²SCAN can make the volume of a compound of divalent Eu 5% too small.", "r²SCAN can choose the wrong magnetic order in a metal."], "caution": "The crystal's structure or ground state is in some doubt; see the notes after the results.", "values": {"sites": {"Eu": {"isomer_shift_mm_per_s": -10.3, "quadrupole_coupling_mm_per_s": -22.7, "Vzz_1e21_V_per_m2": -18.1, "asymmetry": 0, "Vzz_axis": "along ⟨111⟩"}}}, "structure": {"cell": {"a": 7.323}, "sites": [["Li", "2a", 0, 0, 0], ["Eu", "8c", 0.25, 0.25, 0.25], ["B", "6b", 0, 0.5, 0.5], ["N", "12e", 0.3163, 0, 0]], "relaxed_in": "r²SCAN", "starting_structure": "a measured one from the Crystallography Open Database"}, "ground_state": {"method": "r²SCAN", "program": "dft", "energy_above_hull_meV_per_atom": 0, "magnetic_order": "ferromagnetic"}, "notes_on_the_results": {"notes": ["No hyperfine field is given, since in our tests at Eu and Gd its contact part was 3 to 8 times the whole measured field.", "The remaining notes are on the crystal's structure and ground state.", "r²SCAN puts europium's filled 4f states too high, which often closes a gap, and then makes its magnetic order unreliable. In that functional the crystal's electrons nearly fill whole bands, so the real one may well be a semiconductor."]}, "run_times": {"this_property": ["r²SCAN single point with electric field gradients (14 atoms, 10×10×10 k-mesh, spin-polarised): 22 s on 16 vCPUs (AMD EPYC).", "r²SCAN single point with electric field gradients (14 atoms, 8×8×8 k-mesh, spin-polarised): 46 s on 4 vCPUs (AMD EPYC).", "Together these used 8.9 vCPU-minutes."]}}